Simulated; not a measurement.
{"formula": "Na2ScNpTe4", "space_group": "P2/m", "property": "electric field gradients and quadrupole couplings", "method": {"name": "r²SCAN+rVV10", "program": "dft", "known_error": "In our tests on 74 crystals, none a known magnet or with a U, 83 quadrupole couplings lay typically 10% from the measured ones, but small ones can be far off, and in four salts with nearly degenerate d orbitals Fe's Mössbauer splittings were mostly 1.6 to 3 times too large."}, "notes": ["The gradients are for atoms at rest. Vzz is the tensor's principal value of largest size. A coupling is the size of eQVzz/h, for the isotope's tabulated quadrupole moment Q (Stone, IAEA, INDC(NDS)-0833, 2021). A site's number counts its element's sites in the structure's order.", "Spin–orbit coupling is left out, which can move the gradients at and beside Np and Te. In our tests it moved some heavy elements' by next to nothing, and Bi's in Bi₂Se₃ by over half.", "The gradients are those of the magnetic state, whose order, uneven filling of the orbitals or slight distortion can give a site a gradient or an asymmetry that the structure's symmetry forbids. Where it makes a site's atoms differ, the largest is given. An NQR line leaves out the hyperfine field of that order, which would split it.", "The remaining notes are on the crystal's structure and ground state.", "A partly filled 5f shell has several states in r²SCAN, and a calculation can end in one that is up to 0.1 eV per atom above the lowest, with another gap and another ranking of the magnetic orders.", "The ground state's moments on neptunium are the spins alone, without the orbital moments that spin–orbit coupling brings. The real moments on neptunium, and their order, may be quite different, or they may vanish.", "The ground state's two gaps alone don't show whether spin–orbit coupling has inverted the bands.", "With moments on an open 5f shell, the gap in r²SCAN+rVV10 was typically one to two thirds of HSE06's in our tests, both without spin–orbit coupling, which may narrow them.", "With spin–orbit coupling a gap in r²SCAN+rVV10 is usually too narrow, unless the bands are inverted, so it needn't be nearer the real one than the gap without.", "r²SCAN+rVV10 can choose the wrong magnetic order, or give one to a crystal that really has none."], "values": {"sites": {"Na1": {"Vzz_1e21_V_per_m2": -0.09, "asymmetry": 0.28, "Vzz_axis": "at 44° to its shortest bond (to Te)", "isotope": "23Na", "quadrupole_coupling_size_MHz": 0.226, "highest_NQR_line_MHz": 0.115}, "Na2": {"Vzz_1e21_V_per_m2": -0.064, "asymmetry": 0.18, "Vzz_axis": "at 46° to its shortest bond (to Te)", "isotope": "23Na", "quadrupole_coupling_size_MHz": 0.161, "highest_NQR_line_MHz": 0.081}, "Sc": {"Vzz_1e21_V_per_m2": -0.51, "asymmetry": 0.63, "isotope": "45Sc", "quadrupole_coupling_size_MHz": 2.71, "highest_NQR_line_MHz": 0.556}, "Np": {"Vzz_1e21_V_per_m2": null}, "Te1": {"Vzz_1e21_V_per_m2": -9.69, "asymmetry": 0.41}, "Te2": {"Vzz_1e21_V_per_m2": 8.45, "asymmetry": 0.45}}}, "structure": {"cell": {"a": 7.57, "b": 4.369, "c": 7.824, "beta": 108.81}, "sites": [["Na", "1a", 0, 0, 0], ["Na", "1e", 0.5, 0.5, 0], ["Sc", "1f", 0, 0.5, 0.5], ["Np", "1g", 0.5, 0, 0.5], ["Te", "2m", 0.2279, 0, 0.7279], ["Te", "2n", 0.2386, 0.5, 0.2636]], "relaxed_in": "r²SCAN+rVV10", "starting_structure": "a calculated one from the Alexandria database"}, "ground_state": {"method": "r²SCAN+rVV10", "program": "dft", "energy_above_hull_meV_per_atom": 17, "magnetic_order": "antiferromagnetic"}, "notes_on_the_results": {"notes": ["In 10²¹ V/m², Vzz comes out as +3.1 (asymmetry 0.20) at Np. That isn't given as a value, since the f shell may be partly filled, and this calculation can't be relied on for which of its orbitals are filled."]}, "run_times": {"this_property": ["r²SCAN+rVV10 single point with electric field gradients (16 atoms, 96 k-points, spin-polarised): 87 s on 16 vCPUs (Intel Xeon)."]}}